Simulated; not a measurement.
{"property": "core-level binding energies and their shifts (XPS)", "surface": "bare Cu(111)", "species": "H2O2 (hydrogen peroxide), adsorbed whole. 1 of its O is bonded to 1 Cu of the surface.", "structure_from": "r²SCAN+rVV10 in our DFT code relaxed it, after a search with a learned potential. It's the lowest structure found in which the adsorbate stays whole, but the search also met a lower product of a reaction. In that functional it lies at -0.52 eV from the clean slab and the free adsorbate.", "series": ["Core levels after adsorption of oxidants on bare Cu(111), changing the oxidant", "Core levels after adsorption of H2O2 on the close-packed faces of bare metals, changing the metal", "Core levels after adsorption of H2O2 on the metals, nitrides and oxides that meet in selective deposition, changing the surface"], "slab": "The slab was cut from the bulk crystal, with 4 atomic layers. The lowest 2 are held at the bulk's places. Here its cell has 64 Cu, 2 O and 2 H in all, on 0.88 nm², which makes 1.14 of the added species per nm².", "definition": "A binding energy is the energy that takes one electron out of that atom's core shell, with the other electrons relaxed and the nuclei held, as in the main line of an X-ray photoelectron spectrum (XPS). It counts from the Fermi level. For a shift from a gas, the clean face's work function is added. A shift is this line less the other, so that a positive one is a higher binding energy. Its initial-state part is the change in the depth of the shell's Kohn–Sham level without a hole, and its final-state part is the rest, which is negative where the hole is better screened. Satellites, multiplets and vibrations are left out.", "method": "Plane-wave PAW DFT in VASP 6.6.1, in r²SCAN, RPBE and PBEsol, all on that one structure, with a cutoff of 450 eV, real-space projectors, Gaussian smearing of 0.15 eV, a shifted 4×4 mesh, and the Coulomb kernel cut off across the vacuum. The PAW files are Cu, O and H. Each energy is the difference of two self-consistent total energies, with and without the hole (ΔSCF). The hole is spherical and has no spin, and the rest of the core is frozen. The runs have no spin. The electron goes to the Fermi level. Our own classical correction, for a charge and its mirror image with the calculated dipole, takes out the repulsion of the hole's periodic images. Charges are Bader's, from critic2, and count the hole's own. They're only a rough guide to a shift, since a hole makes its atom's basin swell, and the border between two atoms of one element moves easily. So a species' gain of Bader electrons overstates what the hole draws from the slab, most of all where its atom is bonded to the surface. A bond here is a distance within about 0.4 Å of the sum of two covalent radii.", "scale": "The calculation gives only differences, so each functional is made to match one measured line of each element, which no shift depends on: O 1s at 539.9 eV in H2O gas (as given by Ozaki et al., 2016); Cu 2p3/2 at 932.7 eV from the Fermi level in copper (as given by the X-Ray Data Booklet).", "known_errors": "Our lab check was on faces of metals, clean and with atoms or small molecules. r²SCAN missed 19 measured shifts of the substrate's own top atoms by 0.07 eV on average, or 20% of their mean size (RPBE by 0.06 eV and PBEsol by 0.06 eV), and by 0.1 at most, and had the right sign in 15 of the 15 of 0.2 eV or more. It missed 34 binding energies by 0.20 eV on average, or 0.05% (RPBE by 0.26 eV and PBEsol by 0.27 eV), and by 0.7 at most. In a change of those from one species or surface to another it missed by 0.29 eV, or 23% of the changes' mean size. That met our own marks. On the molecules by which we chose the PAW files, r²SCAN's shifts differed on average from those of all-electron PySCF, whose whole core relaxes, by 0.03 eV for O (2%; 8 molecules; 0.05 eV in the final-state part alone) and 0.09 eV for Cu (16%; 3 molecules; 0.10 eV in the final-state part alone). In tests on Al, Cu or Ru, a line moved by 0.02 eV on average and 0.07 at most with the holes twice as far apart, at the same coverage (6 holes, in PBEsol); by 0.01 eV on average and 0.02 at most with a finer k-mesh (6 holes, in PBEsol); by 0.04 eV on average and 0.14 at most with a cutoff of 600 eV and exact projectors (6 holes, in r²SCAN). At the top of a tall species the holes' distance moved one by 0.11 eV. No thicker slab of a metal was tested. No shift of a surface species from a free molecule was checked against measurements, and such a one also has the error of the face's vacuum level. The lines are for this coverage, and include the field of the species in the other cells. In three PBEsol tests outside metals, a quarter of the coverage moved a line by 0.14 to 0.37 eV, or 14 to 27% of the species' change to the vacuum level. A line also depends on its structure: bonds 0.02 Å shorter moved one molecule's Hf 4f by 0.22 eV.", "substrate": {"about": "Its own lines are of a hole in a supercell of 64 atoms of the bulk crystal, at the slab's calculated lattice. The scales' crystals have lattices of their own, so even a pure metal's line can differ a little from the one that sets its scale.", "binding_energy_eV": {"Cu 2p3/2": {"r²SCAN": 932.8, "RPBE": 932.81, "PBEsol": 932.81}}, "clean_face's_work_function_eV": {"r²SCAN": 4.85, "RPBE": 4.61, "PBEsol": 4.92}, "work_function_with_the_species_in_r²SCAN_eV": 4.89}, "lines": [{"line": "O 1s", "atom": "O1", "which_is": "O in H2O2, bonded to H and O, and to Cu of the surface", "atoms_like_it_with_itself": 1, "bond_lengths_ang": {"H": [0.97], "O": [1.46], "surface Cu": [2.17]}, "height_over_the_clean_face's_outermost_heavy_atom_ang": 2.2, "binding_energy_eV": {"r²SCAN": 533.07, "RPBE": 532.96, "PBEsol": 533.01}, "shifts": [{"from": "free H2O2's O bonded to H and O", "eV": {"r²SCAN": -2.95, "RPBE": -3.28, "PBEsol": -3.04}, "initial-state_part_in_r²SCAN_eV": 1.38, "final-state_part_in_r²SCAN_eV": -4.33}], "in_r²SCAN": {"bader_charge_without_and_with_the_hole_e": [-0.68, -0.57], "species'_gain_of_bader_electrons_with_the_hole": 0.75, "correction_for_the_hole's_images_already_included_eV": 0.0}}, {"line": "O 1s", "atom": "O2", "which_is": "O in H2O2, bonded to H and O", "atoms_like_it_with_itself": 1, "bond_lengths_ang": {"H": [0.98], "O": [1.46]}, "height_over_the_clean_face's_outermost_heavy_atom_ang": 2.9, "binding_energy_eV": {"r²SCAN": 532.06, "RPBE": 531.96, "PBEsol": 531.97}, "shifts": [{"from": "free H2O2's O bonded to H and O", "eV": {"r²SCAN": -3.96, "RPBE": -4.27, "PBEsol": -4.08}, "initial-state_part_in_r²SCAN_eV": 0.68, "final-state_part_in_r²SCAN_eV": -4.64}], "in_r²SCAN": {"bader_charge_without_and_with_the_hole_e": [-0.59, -0.51], "species'_gain_of_bader_electrons_with_the_hole": 0.83, "correction_for_the_hole's_images_already_included_eV": -0.01}}, {"line": "Cu 2p3/2", "atom": "Cu3", "which_is": "surface Cu bonded to 9 Cu, and to O of the species", "atoms_like_it_with_itself": 1, "bond_lengths_ang": {"Cu": "2.53 to 2.55", "species O": [2.17]}, "height_over_the_clean_face's_outermost_heavy_atom_ang": 0.1, "binding_energy_eV": {"r²SCAN": 932.45, "RPBE": 932.46, "PBEsol": 932.46}, "shifts": [{"from": "the substrate's own line", "eV": {"r²SCAN": -0.35, "RPBE": -0.35, "PBEsol": -0.35}, "initial-state_part_in_r²SCAN_eV": -0.34, "final-state_part_in_r²SCAN_eV": -0.01}], "in_r²SCAN": {"bader_charge_without_and_with_the_hole_e": [0.14, 0.64], "correction_for_the_hole's_images_already_included_eV": 0.0}}], "agreement_of_the_functionals": {"shifts_whose_sign_they_agree_on": 3, "shifts_whose_sign_they_disagree_on": 0, "their_mean_span": "0.21 eV, or 9% of the shifts' mean size"}, "clean_face's_top_atoms'_binding_energies_in_r²SCAN_eV": ["Cu bonded to 9 Cu, 0.0 Å deep: 932.48", "Cu bonded to 12 Cu, 2.0 Å deep: 932.77"], "structure": {"about": "In Å, with z along the outward normal. The atoms with lines are numbered, and the rest of the species and the slab's nearest atoms follow.", "cell_ang": [[10.07, 0.0, 0.0], [-5.035, 8.721, 0.0], [0.0, 0.0, 20.0]], "atoms": ["O1 0.00 0.00 0.00", "O2 0.14 1.28 0.69", "Cu3 0.02 0.07 -2.17", "H 0.04 1.90 -0.06", "H -0.90 -0.26 0.26", "Cu 1.29 -2.12 -2.27", "Cu -1.22 0.79 -4.27", "Cu 0.03 -1.37 -4.27", "Cu -1.24 2.27 -2.28", "Cu 2.56 0.07 -2.27", "Cu 1.29 2.27 -2.28", "Cu -2.51 0.07 -2.28", "Cu -1.25 -2.12 -2.27", "Cu 1.28 0.79 -4.27", "Cu 0.02 4.43 -2.25", "Cu -2.49 -1.39 -4.29"]}, "run_times": ["the ground state of a slab in VASP, in PBEsol and then RPBE and then r²SCAN (68 atoms): 2,362 s on 16 vCPUs (AMD EPYC).", "a core hole of a slab in VASP, in PBEsol and then RPBE and then r²SCAN, 3 runs (68 atoms): 1,799 to 2,594 s each on 16 vCPUs (AMD EPYC, Intel Xeon)."]}